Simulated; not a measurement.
{"formula": "InSe", "space_group": "R3m", "property": "a dopant's or impurity's charge states, levels and formation energy", "of": {"defect": "F on Se's site", "site": ["Se", "3a", 0, 0, 0.2832]}, "series": ["Guests on Se's site in InSe (R3m)", "F on Se's site in different crystals"], "results": {"r²SCAN+rVV10": {"method": {"name": "r²SCAN+rVV10 supercell at one k-point, searched from several starting structures in PBEsol, corrected for its size, and set against HSE06's band edges, with the energies of the states that are stable or nearly so from a larger supercell of 128 atoms at four k-points", "program": "VASP 6.6.1 for the supercells and the alignment of the band edges, and our DFT code for the host's permittivities, gap in HSE06 and competing phases, with our own scripts for the search, the relaxations and the size correction", "known_error": "As it's run here, 16 levels of single donors were 0.12 eV from measured ones on average, or 39% of their mean depth. It gave no value for 4 more, which may be the harder ones. The tests of the method as it's run here weren't blind: the calculation, and our rules for which values count, were refined after results on those cases had been seen, though nothing was fitted to them. With earlier builds and no larger supercell, a blind test missed our pass mark on 20 donors, whose depths were 0.15 eV from measured ones on average (75% of the mean depth). Formation energies were checked only for 8 interstitial 3d metals in Si, and were 0.43 eV (16%) from measured ones on average, and mostly too low.", "formation_energies": "They are VASP's, all raised by 0.03 eV, which is our DFT code's difference from it on single points at a charge of +1, each with its own elements. That is because VASP's PAW files here are lighter."}, "values": {"host_band_gap_in_HSE06_eV": 1.16, "stable_charges": [1, -1], "further_charges_may_be_stable": true, "transition_levels": [{"charges": "+1/-1", "above_valence_band_eV": 0.84, "below_conduction_band_eV": 0.31}], "formation_energy_with_fermi_level_at_valence_band_top_eV": {"+1": 0.55, "0": 1.46, "-1": 2.24}, "formation_energy_with_fermi_level_in_mid_gap_eV": 1.13, "growth_for_these_energies": {"favours_the_defect": "most", "chemical_potentials_from_elements_at_0_K_eV": {"F": -3.81, "Se": -1.31}, "in_equilibrium_with": ["elemental In", "solid InF₂ (structure from our own calculations)"]}}, "bader_charges": {"method": "Bader's partition of r²SCAN+rVV10's density in our DFT code, on VASP's structures and spins, in units of e. They are usually much smaller than formal charges.", "by_the_cell's_charge": {"+1": {"atom_that_it_replaces": -0.77, "nearest_neighbours": [{"element": "In", "count": 3, "mean_charge": 0.86, "in_the_perfect_crystal": 0.77}]}, "−1": {"guest": -0.82, "atom_that_it_replaces": -0.77, "nearest_neighbours": [{"element": "In", "count": 2, "mean_charge": 0.84, "in_the_perfect_crystal": 0.77}]}}}, "second_code": {"method": "Our DFT code repeated the stable states in r²SCAN+rVV10 as single points on VASP's structures and spins, with its own PAW files and its own energies of the elements. It then searched each for a lower electronic state, with the spin free and the atoms held. The structures, the band edges, any change in a larger supercell and any hydrogen-like estimate are taken from the first calculation, so those aren't checked.", "levels_above_valence_band": {"(+1/−1)": {"VASP_eV": 0.84, "dft_eV": 0.85, "difference_as_percent_of_the_gap": 0.4}}, "formation_energy_from_the_elements_in_mid_gap": {"VASP_eV": -1.41, "dft_eV": -1.38, "difference_as_percent": 2.4}, "search_by_charge": {"+1": "It found no state more than 0.05 eV lower.", "−1": "It found no state more than 0.05 eV lower."}}, "g0w0": {"method": "Our DFT code ran G₀W₀ from r²SCAN, without spin–orbit coupling, on the host's own cell, with a k-mesh of 7×7×3, and on the defect's closed shells, with the supercell's 48 sites and one k-point. A closed shell's quasiparticle gives the level with the atoms held, and our own code corrects that for the cell's size, taking its charge as a point. VASP's energy of the relaxation that follows is added where an electron leaves, and subtracted where one arrives. A level that takes several electrons at once is the mean of its steps. These levels weren't converged in the cell's size or checked against measurements, and a d or f level can depend strongly on the functional from which G₀W₀ starts.", "host's_gap_eV": 1.38, "levels": {"(+1/−1)": {"r²SCAN+rVV10's_level_as_percent_of_HSE06's_gap": 73, "G₀W₀'s_level_above_its_valence_band_eV": 1.02, "as_percent_of_its_gap": 74, "steps": [{"from_charge": 1, "to_charge": 0, "change_in_a_larger_supercell_eV": -0.06}, {"from_charge": -1, "to_charge": 0, "change_in_a_larger_supercell_eV": 0.09}]}}}}, "HSE06": {"method": {"name": "HSE06 supercell at one k-point, with the atoms relaxed from where r²SCAN+rVV10 left them after a search in PBEsol, and corrected for its size, with r²SCAN+rVV10's changes of energy in a larger supercell of 128 atoms at four k-points", "program": "Our DFT code, after the semilocal runs in VASP 6.6.1, with our own scripts for the search, the relaxations and the size correction", "known_error": "As it's run here, 19 levels of single donors were 0.10 eV from measured ones on average, or 32% of their mean depth. It gave no value for 1 more, which may be the harder ones. The tests of the method as it's run here weren't blind: the calculation, and our rules for which values count, were refined after results on those cases had been seen, though nothing was fitted to them. With an earlier build of VASP, no larger supercell and the atoms held, a blind test missed our pass mark on 20 donors, whose depths were 0.13 eV from measured ones on average (59% of the mean depth)."}, "values": {"host_band_gap_eV": 1.15, "stable_charges": [1, -1], "further_charges_may_be_stable": true, "transition_levels": [{"charges": "+1/-1", "above_valence_band_eV": 0.91, "below_conduction_band_eV": 0.23}]}}, "DD-RSH-CAM": {"method": {"name": "DD-RSH-CAM supercell at one k-point, with the atoms relaxed from where r²SCAN+rVV10 left them after a search in PBEsol, and corrected for its size, with r²SCAN+rVV10's changes of energy in a larger supercell of 128 atoms at four k-points", "program": "Our DFT code, after the semilocal runs in VASP 6.6.1, with our own scripts for the search, the relaxations and the size correction", "known_error": "As it's run here, 20 levels of single donors were 0.15 eV from measured ones on average, or 50% of their mean depth, and mostly too deep. The tests of the method as it's run here weren't blind: the calculation, and our rules for which values count, were refined after results on those cases had been seen, though nothing was fitted to them. With an earlier build of VASP, no larger supercell and the atoms held, a blind test missed our pass mark on 17 donors, whose depths were 0.19 eV from measured ones on average (79% of the mean depth)."}, "values": {"host_band_gap_eV": 1.45, "stable_charges": [1, -1], "further_charges_may_be_stable": true, "transition_levels": [{"charges": "+1/-1", "above_valence_band_eV": 1.01, "below_conduction_band_eV": 0.44}]}}}, "formation_energy_from_the_elements_in_mid_gap": {"about": "The guest comes from its element at 0 K, and any atom that it replaces returns to its own, so no compound limits their chemical potentials. The Fermi level is in the middle of HSE06's gap, and each method has its own lowest charge there. The elements have r²SCAN's structures and magnetic orders in each method, but for weak moments and moves worth under 0.05 eV, and any change that r²SCAN found in a larger supercell is added in each. Unless it's noted otherwise, the r²SCAN and rev-vdW-DF2 values are VASP's, shifted by our DFT code's difference from it on single points in r²SCAN. The HSE06 value comes from the same code and supercells as its levels, with no dispersion forces. The rev-vdW-DF2 value comes from single points in VASP on r²SCAN's structures and spins, at each charge within 0.5 eV of the lowest in r²SCAN. HSE06's and rev-vdW-DF2's formation energies haven't been checked against measurements.", "r²SCAN+rVV10": {"program": "VASP, shifted towards our DFT code", "charge": 1, "energy_eV": -1.38}, "HSE06": {"program": "our DFT code", "charge": 1, "energy_eV": -1.32, "by_charge_with_fermi_level_at_valence_band_top_eV": {"+1": -1.9, "−1": -0.07}}, "rev-vdW-DF2": {"program": "VASP, shifted towards our DFT code", "charge": 1, "energy_eV": -1.51}, "agreement": {"on_the_sign": "they agree", "spread_eV": 0.19, "spread_as_percent_of_the_mean_size": 14}}, "explaining_quantities": {"about": "These are for the first supercell, and the charges that came out stable, except those whose energy is only an estimate. Each functional relaxes from the last one's structure, and stops once it's predicted to gain under 8 meV more (16 in r²SCAN, after its first step), so distances may be a few hundredths of an Å off its own minimum, or still the last one's. One k-point can split bonds that should be equal, by as much as 6% for a soft centre in a narrow gap, and so a splitting of that size doesn't show a real distortion. A guest's move off its site may be false too. Orbitals are Kohn–Sham ones at the supercell's one k-point, which misses the band edges, and count from that functional's own valence-band top with no correction for the cell's charge, so they aren't transition levels. The nearest atoms needn't all be bonded.", "host_band_edges_on_r²SCAN+rVV10's_structure_with_the_mean_potentials_aligned": {"r²SCAN+rVV10": {"valence_band_top_eV": 0.0, "conduction_band_bottom_eV": 0.79}, "HSE06": {"valence_band_top_eV": -0.2, "conduction_band_bottom_eV": 0.96}}, "host_static_permittivity_in_r²SCAN_principal_values": [7.6, 10.7, 10.7], "r²SCAN+rVV10": {"moments_and_shares": "within VASP's atomic spheres", "nearest_atoms_of_the_replaced_atom_Å": {"In": [2.65, 2.65, 2.65]}, "by_charge": {"+1": {"no_atom_moved_in_this_functional": true, "nearest_atoms_Å": {"In": [2.35, 2.35, 2.37]}, "guest_off_its_site_Å": 0.95, "largest_move_of_a_host_atom_Å": 0.15, "the_cell's_moment_μB": 0, "highest_filled_orbital": {"eV": -0.23, "percent_on_the_guest": 0}, "lowest_empty_orbital": {"eV": 1.08, "percent_on_the_guest": 3}}, "-1": {"nearest_atoms_Å": {"In": [2.11, 2.32, 2.85]}, "guest_off_its_site_Å": 0.91, "largest_move_of_a_host_atom_Å": 0.58, "the_cell's_moment_μB": 0, "highest_filled_orbital": {"eV": 0.16, "percent_on_the_guest": 4}, "lowest_empty_orbital": {"eV": 1.5, "percent_on_the_guest": 2}}}}, "HSE06": {"moments_and_shares": "Hirshfeld's and Voronoi's, in our DFT code", "nearest_atoms_of_the_replaced_atom_Å": {"In": [2.64, 2.64, 2.64]}, "by_charge": {"+1": {"nearest_atoms_Å": {"In": [2.36, 2.36, 2.38]}, "guest_off_its_site_Å": 0.91, "largest_move_of_a_host_atom_Å": 0.14, "the_cell's_moment_μB": 0, "highest_filled_orbital": {"eV": -0.24, "percent_on_the_guest": 1}, "lowest_empty_orbital": {"eV": 1.51, "percent_on_the_guest": 11}}, "-1": {"nearest_atoms_Å": {"In": [2.09, 2.32, 2.89]}, "guest_off_its_site_Å": 0.93, "largest_move_of_a_host_atom_Å": 0.59, "the_cell's_moment_μB": 0, "highest_filled_orbital": {"eV": 0.2, "percent_on_the_guest": 4}, "lowest_empty_orbital": {"eV": 1.9, "percent_on_the_guest": 2}}}}, "DD-RSH-CAM": {"moments_and_shares": "Hirshfeld's and Voronoi's, in our DFT code", "nearest_atoms_of_the_replaced_atom_Å": {"In": [2.64, 2.64, 2.64]}, "by_charge": {"+1": {"nearest_atoms_Å": {"In": [2.34, 2.35, 2.37]}, "guest_off_its_site_Å": 0.92, "largest_move_of_a_host_atom_Å": 0.14, "the_cell's_moment_μB": 0, "highest_filled_orbital": {"eV": -0.27, "percent_on_the_guest": 1}, "lowest_empty_orbital": {"eV": 1.76, "percent_on_the_guest": 11}}, "-1": {"nearest_atoms_Å": {"In": [2.04, 2.29, 2.98]}, "guest_off_its_site_Å": 1.0, "largest_move_of_a_host_atom_Å": 0.6, "the_cell's_moment_μB": 0, "highest_filled_orbital": {"percent_on_the_guest": 4}, "lowest_empty_orbital": {"eV": 2.18, "percent_on_the_guest": 2}}}}}, "structure": {"host": {"relaxed_in": "r²SCAN+rVV10", "relaxed_by": "our DFT code", "cell": {"a": 4.019, "c": 25.252}, "sites": [["In", "3a", 0, 0, 0], ["In", "3a", 0, 0, 0.1103], ["Se", "3a", 0, 0, 0.2832], ["Se", "3a", 0, 0, 0.4938]], "starting_structure": "a calculated one from the Materials Project"}, "defect_in_r²SCAN+rVV10": {"supercell_vectors_Å": [[-8.038, 2.32, -8.417], [-2.01, -8.122, -8.417], [-10.048, 1.16, 8.417]], "the_16_nearest_atoms_from_the_guest_by_charge_Å": {"+1": [["In", -2.0, 1.14, 0.45], ["In", 2.01, 1.14, 0.46], ["In", 0.01, -2.33, 0.45], ["In", -1.98, 1.14, 3.25], ["In", 2.0, 1.13, 3.25], ["In", 0.01, -2.3, 3.26], ["Se", -3.9, -0.03, -0.96], ["Se", 1.96, 3.38, -0.94], ["Se", 3.91, -0.03, -0.94], ["Se", -1.97, 3.4, -0.94], ["Se", -1.95, -3.42, -0.93], ["Se", 1.97, -3.44, -0.93], ["Se", 0.01, -0.01, 4.54], ["Se", -1.97, -1.16, -4.04], ["In", 0.01, 4.64, 0.32], ["Se", 0.01, 2.3, -4.06]], "-1": [["In", 0.3, -1.83, 0.99], ["In", -1.08, 1.88, 0.83], ["In", 1.86, 2.01, 0.81], ["Se", -1.7, -2.86, -0.34], ["Se", -3.4, 0.78, -0.26], ["Se", 2.37, -2.73, -0.32], ["Se", -1.63, -0.39, -3.41], ["In", -3.61, -1.55, 0.94], ["In", 0.38, -1.53, 3.77], ["Se", 2.39, -0.37, -3.41], ["Se", 4.13, 0.85, -0.27], ["In", -1.6, 1.89, 3.62], ["Se", 0.35, 3.06, -3.39], ["Se", -1.63, 4.27, -0.35], ["In", 4.31, -1.46, 0.98], ["In", 0.37, 0.76, -4.69]]}}}, "notes": {"on all the methods": ["Charges from +1 to −1 were calculated, in a supercell of 48 atoms whose images lie 11.9 Å apart. There, at one mean-value k-point, away from Γ, VASP relaxed 54 defect structures with PBEsol, and then, with r²SCAN+rVV10, the best at each charge that the defect held. A relaxation stops, often at its first step in the second functional, once it is predicted to gain under 4 meV more in the first or 8 meV in the second (16 after its first step), and that gain is counted. One that runs out of steps may have up to 50 meV left. The size correction (after Kumagai and Oba) uses a static permittivity of 7.6 to 10.7 by axis. Of the structures in PBEsol, 28 began from random distortions on the reported site, at charges of +1, 0 and −1. Where PBEsol left other forms near the best there, the lowest few were relaxed in r²SCAN+rVV10 too. Last, six in PBEsol began from the best structure of a nearby charge. That stage found no clearly lower state that is counted. Since the first supercell's size can decide between close structures, three more of them, at a charge of −1, were relaxed in r²SCAN+rVV10 in a larger one too. No clearly lower state came of that. Each of two sites of Se had its own search through the charges. The numbers here are for the site Se1, on which the defect costs least in r²SCAN+rVV10, to within 0.05 eV, at a charge of −1.", "The levels on the other site are only for information, and are from r²SCAN+rVV10's energies in the first supercell, counted from HSE06's valence-band top. On Se2 it costs as much in mid-gap, and has (+1/−1) at 0.81 eV.", "Only the nearest neighbours are listed, so longer bonds may be left out.", "An element's sites are numbered in the order in which the structure lists them.", "Every value leaves out spin–orbit coupling, which in r²SCAN+rVV10 narrows the host's gap by 0.02 eV (3%).", "The host was relaxed with its symmetry kept. On a coarser k-mesh that both codes took, VASP's gap with the supercell's PAW files differs from our DFT code's in HSE06 by −0.017 eV (−1.5%), and in DD-RSH-CAM by −0.008 eV (−0.5%).", "DD-RSH-CAM's share of exact exchange comes from the electronic permittivity in r²SCAN, and wasn't made self-consistent. Fitted to the screening in the random-phase approximation on r²SCAN's bands, its inverse range is 1.18 Å⁻¹.", "The search can still miss a lower structure. In 91 settled defects of a random sample, twelve further random starting structures at each charge that they held lowered the least energy at some Fermi level by over 0.1 eV in 11, in r²SCAN's first supercell. The median of those falls was 0.4 eV (17% of the gap), and the largest 1.9 eV. Counting unstable charges too, 27 of 424 states fell by over 0.1 eV. This record's values include no such further random structures.", "To scale any error here, 0.1 eV is 8.7% of this crystal's gap in HSE06. The tests and other runs of ours that the methods' notes cite mostly used earlier builds of the programs."], "on r²SCAN+rVV10": ["Aligned by the mean electrostatic potential, HSE06's valence-band top lies 0.20 eV below r²SCAN+rVV10's, and its conduction-band bottom 0.17 eV above r²SCAN+rVV10's, whose gap is 0.79 eV with the supercell's settings. Unless it is said below, a deep level stays put while those edges move, so its depth changes by that edge's shift.", "With r²SCAN+rVV10, VASP also relaxed the states that are stable or nearly so in a larger supercell, of 128 atoms whose images lie 16.1 Å apart, and corrected them likewise. That changed their energies by +0.07 eV at +1, +0.01 eV at 0 and +0.10 eV at −1. In that cell they and the perfect crystal were last relaxed with four k-points in place of one, which by itself changed their energies by up to 0.01 eV. The results include those changes, while the structures and the relaxation that follows a capture are the first cell's. Any other charge takes the change of the nearest one that was repeated. Counting from the valence-band top, the first cell alone gave (+1/−1) at 0.83 eV.", "The level (+1/−1) takes more than one electron at once, but there the charge 0 lies 0.06 eV higher, so near that a negative U isn't shown.", "At a charge of +1, it has 3 In at 2.36 Å, where Se had 3 In at 2.64 Å, and lies 1.0 Å off the site. At a charge of −1, it has 2 In at 2.11 to 2.32 Å, where Se had 3 In at 2.64 Å (of which 1 In is now 2.85 Å away), and lies 0.9 Å off the site.", "At a charge of −1 the defect can capture a hole from the valence-band top, which frees 0.78 eV. The atoms then move, by 9.0 amu^½ Å in mass-weighted distance, and give 0.30 eV to phonons, so the emission peaks at 0.49 eV. Of that relaxation, 0.05 eV is the correction for the cell's size, mostly for the ions' polarisation beyond it. The motion and its forces are only those within the cell. By the forces that set off that motion, the phonons' mean energy is 15 meV, and so the Huang–Rhys factor is 19. That makes the band 0.16 eV wide at half its height in the cold, and 0.30 eV at 300 K. The two states' parabolas cross 0.20 eV up, which is the classical barrier to capture without light. Any error in HSE06's gap passes into these energies. This capture is at the level (0/−1), 0.78 eV above the valence-band top and 0.37 eV below the conduction-band bottom. That isn't among the levels above, since the state at a charge of 0 misses being stable by 0.06 eV where it comes nearest. In that state, with one unpaired electron and 44% of the atoms' spin on two In, it has 3 In at 2.23 to 2.58 Å, where Se had 3 In at 2.64 Å, and lies 0.7 Å off the site. Stiff modes rule the phonons' mean energy, so the Huang–Rhys factor is a lower bound. In our tests of an earlier version of this method in GaN, emission peaks were 0.15 to 0.9 eV too low, or 4 to 26% of its gap.", "F₂ is taken as no richer than at 1000 K and 1 bar, and all else is at 0 K.", "The chemical potentials rest on energies at 0 K in r²SCAN+rVV10, by our DFT code, of the elements, the host and any competing phases, each relaxed within its symmetry and searched for lower magnetic states in small cells. Those phases were picked from lists of known and predicted crystals by earlier calculations and learned potentials' estimates, so one may have been missed. Unmeasured cells that seem to be only the host with a little of the guest weren't counted.", "The potentials depend on a compound of which our lists have no measured structure. If it isn't really so stable, the defect would usually cost less."], "on HSE06": ["Our DFT code then relaxed the perfect cell and three of the defect's structures in HSE06, on the same lattice but without dispersion forces. The perfect cell's atoms moved by up to 0.03 Å, which gained 0.04 eV, and the defect's structures were given the same moves beforehand. The valence-band top and the gap of 1.15 eV are HSE06's by our DFT code for the crystal's own cell, whose atoms were relaxed likewise, but on a k-mesh and with its symmetry kept. That narrowed the gap by 0.01 eV.", "At each structure's end our DFT code searched for a lower electronic state, with the net spin free. The atoms were held in that search, so it can miss a state that is lower only once they have moved. For the states that count it found none more than 0.03 eV lower.", "With r²SCAN+rVV10, VASP also relaxed the states that are stable or nearly so in a larger supercell, of 128 atoms whose images lie 16.1 Å apart, and corrected them likewise. That changed their energies by +0.07 eV at +1, +0.01 eV at 0 and +0.10 eV at −1. In that cell they and the perfect crystal were last relaxed with four k-points in place of one, which by itself changed their energies by up to 0.01 eV. HSE06 wasn't run in that cell, and its energies at those charges are given the same changes. Any other charge takes the change of the nearest one that was repeated.", "As the Fermi level rises through the gap, the defect's charge goes from +1 to −1. (+1/−1) lies 0.91 eV above the valence-band top and 0.23 eV below the conduction-band bottom. It takes more than one electron at once, but there the charge 0 lies 0.03 eV higher, so near that a negative U isn't shown.", "Counting from the valence-band top, the study from r²SCAN+rVV10's energies, in HSE06's gap of 1.16 eV on r²SCAN's structure, has (+1/−1) at 0.85 eV.", "At a charge of +1, it has 3 In at 2.36 Å, where Se had 3 In at 2.63 Å, and lies 0.9 Å off the site. At a charge of −1, it has 2 In at 2.09 to 2.32 Å, where Se had 3 In at 2.63 Å (of which 1 In is now 2.89 Å away), and lies 0.9 Å off the site.", "The defect's own relaxation in HSE06 gained 0.01 eV at +1, 0.08 eV at 0 and 0.02 eV at −1.", "The following capture's numbers are only for information, and aren't settled, since one of its two states isn't counted as stable. At a charge of −1 the defect can capture a hole from the valence-band top, which frees 0.89 eV. The atoms then move, by 10.1 amu^½ Å in mass-weighted distance, and give 0.43 eV to phonons, so the emission peaks at 0.46 eV. Of that relaxation, 0.05 eV is the correction for the cell's size, mostly for the ions' polarisation beyond it. The motion and its forces are only those within the cell. By the forces that set off that motion, the phonons' mean energy is 15 meV, and so the Huang–Rhys factor is 29. That makes the band 0.19 eV wide at half its height in the cold, and 0.36 eV at 300 K. The two states' parabolas cross 0.12 eV up, which is the classical barrier to capture without light. Any error in HSE06's gap passes into these energies. This capture is at the level (0/−1), 0.89 eV above the valence-band top and 0.26 eV below the conduction-band bottom. That isn't among the levels above, since the state at a charge of 0 misses being stable by 0.03 eV where it comes nearest. In that state, with one unpaired electron and 34% of the atoms' spin on one In, it has 2 In at 2.17 to 2.20 Å, where Se had 3 In at 2.63 Å (of which 1 In is now 2.90 Å away), and lies 0.9 Å off the site."], "on DD-RSH-CAM": ["Our DFT code then relaxed the perfect cell and three of the defect's structures in DD-RSH-CAM, on the same lattice but without dispersion forces. The perfect cell's atoms moved by up to 0.01 Å, which gained 0.04 eV, and the defect's structures were given the same moves beforehand. The valence-band top and the gap of 1.45 eV are DD-RSH-CAM's by our DFT code for the crystal's own cell, whose atoms were relaxed likewise, but on a k-mesh and with its symmetry kept. That narrowed the gap by 0.03 eV. DD-RSH-CAM's share of exact exchange falls from 100% at short range to 14% at long range, which is the inverse of the crystal's electronic permittivity, and is half way between at 0.4 Å.", "At each structure's end our DFT code searched for a lower electronic state, with the net spin free. The atoms were held in that search, so it can miss a state that is lower only once they have moved. For the states that count it found none more than 0.03 eV lower.", "With r²SCAN+rVV10, VASP also relaxed the states that are stable or nearly so in a larger supercell, of 128 atoms whose images lie 16.1 Å apart, and corrected them likewise. That changed their energies by +0.07 eV at +1, +0.01 eV at 0 and +0.10 eV at −1. In that cell they and the perfect crystal were last relaxed with four k-points in place of one, which by itself changed their energies by up to 0.01 eV. DD-RSH-CAM wasn't run in that cell, and its energies at those charges are given the same changes. Any other charge takes the change of the nearest one that was repeated.", "As the Fermi level rises through the gap, the defect's charge goes from +1 to −1. (+1/−1) lies 1.01 eV above the valence-band top and 0.44 eV below the conduction-band bottom. It takes more than one electron at once, but there the charge 0 lies 0.01 eV higher, so near that a negative U isn't shown.", "Counting from the valence-band top, the study from r²SCAN+rVV10's energies, in HSE06's gap of 1.2 eV, has (+1/−1) at 0.85 eV. That puts (+1/−1) 0.31 eV below HSE06's conduction-band bottom.", "At a charge of +1, it has 3 In at 2.35 Å, where Se had 3 In at 2.63 Å, and lies 0.9 Å off the site. At a charge of −1, it has 2 In at 2.04 to 2.29 Å, where Se had 3 In at 2.63 Å (of which 1 In is now 2.98 Å away), and lies 1.0 Å off the site.", "The defect's own relaxation in DD-RSH-CAM gained 0.00 eV at +1, 0.11 eV at 0 and 0.05 eV at −1.", "The following capture's numbers are only for information, and aren't settled, since one of its two states isn't counted as stable. At a charge of −1 the defect can capture a hole from the valence-band top, which frees 1.00 eV. The atoms then move, by 9.6 amu^½ Å in mass-weighted distance, and give 0.45 eV to phonons, so the emission peaks at 0.56 eV. Of that relaxation, 0.05 eV is the correction for the cell's size, mostly for the ions' polarisation beyond it. The motion and its forces are only those within the cell. By the forces that set off that motion, the phonons' mean energy is 18 meV, and so the Huang–Rhys factor is 25. That makes the band 0.21 eV wide at half its height in the cold, and 0.36 eV at 300 K. The two states' parabolas cross 0.17 eV up, which is the classical barrier to capture without light. Any error in DD-RSH-CAM's gap passes into these energies. This capture is at the level (0/−1), 1.00 eV above the valence-band top and 0.45 eV below the conduction-band bottom. That isn't among the levels above, since the state at a charge of 0 misses being stable by 0.01 eV where it comes nearest. In that state, with one unpaired electron and 35% of the atoms' spin on one In, it has 2 In at 2.13 Å, where Se had 3 In at 2.63 Å (of which 1 In is now 2.96 Å away), and lies 1.0 Å off the site."]}, "run_times": ["HSE06 single point, with a search for lower states, in our DFT code, 2 runs (48 atoms): 548 to 658 s each on 8 vCPUs (AMD EPYC, Intel Xeon).", "HSE06 relaxation, with a search for lower states, in our DFT code, 4 runs (48 atoms): 447 to 3,490 s each on 8 vCPUs (AMD EPYC, Intel Xeon).", "HSE06 band edges of the host in our DFT code, 2 runs (4 atoms): 20 to 24 s each on 16 vCPUs (AMD EPYC, Intel Xeon).", "HSE06 relaxation of the host's own cell in our DFT code (4 atoms): 19 s on 8 vCPUs (Intel Xeon).", "DD-RSH-CAM single point, with a search for lower states, in our DFT code, 2 runs (48 atoms): 1,152 to 1,334 s each on 8 vCPUs (Intel Xeon).", "DD-RSH-CAM relaxation, with a search for lower states, in our DFT code, 4 runs (48 atoms): 660 to 2,515 s each on 8 vCPUs (AMD EPYC, Intel Xeon).", "DD-RSH-CAM band edges of the host in our DFT code, 2 runs (4 atoms): 30 to 36 s each on 16 vCPUs (AMD EPYC, Intel Xeon).", "DD-RSH-CAM relaxation of the host's own cell in our DFT code (4 atoms): 23 s on 8 vCPUs (Intel Xeon).", "HSE06 single point of a reference in our DFT code, 2 runs (2 to 3 atoms): 5 to 26 s each on 8 vCPUs (AMD EPYC).", "r²SCAN+rVV10 single point, with a search for lower states, in our DFT code, 3 runs (48 atoms): 81 to 208 s each on 8 vCPUs (AMD EPYC, Intel Xeon).", "r²SCAN+rVV10 single point of a reference in our DFT code, 2 runs (2 to 3 atoms): 4 to 11 s each on 8 vCPUs (AMD EPYC, Intel Xeon).", "G₀W₀ of the host in our DFT code (4 atoms): 33 s on 16 vCPUs (Intel Xeon).", "G₀W₀ of a doped supercell in our DFT code, 2 runs (48 atoms): 96 to 163 s each on 16 vCPUs (Intel Xeon)."]}